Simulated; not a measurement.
{"formula": "ZnS", "space_group": "P3m1", "property": "band gap", "method": {"name": "HSE06, without phonons or spin–orbit coupling, but for the values that name the coupling", "program": "dft", "known_error": "In our tests on 150 semiconductors to which it gave 1 to 4 eV, HSE06 missed the measured gap by 0.3 eV on average, and was up to about 1 eV too narrow in ionic ones."}, "values": {"band_gap_eV": 3.39, "gap_type": "direct", "valence_top_at": "Γ", "conduction_bottom_at": "Γ", "least_direct_gap_eV": 3.39, "band_gap_with_spin_orbit_eV": 3.37}, "measured": ["Measured on ZnS (cubic, F-43m): band gap 3.67 eV (298 K).", "Measured on ZnS (zincblende, F-43m): band gap 3.66 eV (300 K).", "Measured on ZnS (phase not stated): band gap 3.8 eV (298 K).", "Measured on ZnS (zincblende, F-43m): band gap 3.85 eV (19 K, measured value quoted from literature).", "Measured on ZnS (zinc-blende, F-43m): band gap 3.67 eV (298 K, direct, optical absorption).", "Measured on ZnS (β, F-43m): band gap 3.66 eV."], "structure": {"cell": {"a": 3.81, "c": 62.288}, "sites": [["Zn", "1a", 0, 0, 0], ["Zn", "1a", 0, 0, 0.1001], ["Zn", "1a", 0, 0, 0.2001], ["Zn", "1a", 0, 0, 0.3002], ["Zn", "1a", 0, 0, 0.5001], ["Zn", "1a", 0, 0, 0.6501], ["Zn", "1a", 0, 0, 0.8], ["Zn", "1b", "1/3", "2/3", 0.1501], ["Zn", "1b", "1/3", "2/3", 0.3501], ["Zn", "1b", "1/3", "2/3", 0.4502], ["Zn", "1b", "1/3", "2/3", 0.6001], ["Zn", "1b", "1/3", "2/3", 0.7001], ["Zn", "1b", "1/3", "2/3", 0.85], ["Zn", "1b", "1/3", "2/3", 0.9501], ["Zn", "1c", "2/3", "1/3", 0.05], ["Zn", "1c", "2/3", "1/3", 0.2501], ["Zn", "1c", "2/3", "1/3", 0.4002], ["Zn", "1c", "2/3", "1/3", 0.5501], ["Zn", "1c", "2/3", "1/3", 0.7501], ["Zn", "1c", "2/3", "1/3", 0.9], ["S", "1a", 0, 0, 0.0375], ["S", "1a", 0, 0, 0.1375], ["S", "1a", 0, 0, 0.2376], ["S", "1a", 0, 0, 0.3376], ["S", "1a", 0, 0, 0.5376], ["S", "1a", 0, 0, 0.6876], ["S", "1a", 0, 0, 0.8375], ["S", "1b", "1/3", "2/3", 0.1876], ["S", "1b", "1/3", "2/3", 0.3876], ["S", "1b", "1/3", "2/3", 0.4876], ["S", "1b", "1/3", "2/3", 0.6375], ["S", "1b", "1/3", "2/3", 0.7376], ["S", "1b", "1/3", "2/3", 0.8875], ["S", "1b", "1/3", "2/3", 0.9875], ["S", "1c", "2/3", "1/3", 0.0876], ["S", "1c", "2/3", "1/3", 0.2877], ["S", "1c", "2/3", "1/3", 0.4377], ["S", "1c", "2/3", "1/3", 0.5876], ["S", "1c", "2/3", "1/3", 0.7875], ["S", "1c", "2/3", "1/3", 0.9375]], "relaxed_in": "r²SCAN", "starting_structure": "a calculated one from the Materials Project"}, "ground_state": {"method": "r²SCAN", "program": "dft", "energy_above_hull_meV_per_atom": 0, "band_gap_eV": 2.72, "magnetic_order": "none"}, "notes_on_the_results": {"notes": ["The gap with spin–orbit coupling is HSE06's, less the 0.02 eV that the coupling takes from the gap in r²SCAN on this structure."]}, "run_times": {"this_property": ["HSE06 single point with band energies (40 atoms, 36 k-points, bands at 1 k-point): 50 s on 32 vCPUs (AMD EPYC).", "r²SCAN+SOC single point with band energies (40 atoms, 36 k-points, with a search for the band edges over many further k-points): 3.7 min on 16 vCPUs (AMD EPYC).", "Together these used 86 vCPU-minutes.", "Of these, the runs added for a study of the band edges with spin–orbit coupling (methods run: r²SCAN+SOC) used 60 vCPU-minutes.", "A calculation may also rest on runs that weren't added for it."]}}